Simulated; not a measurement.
{"title": "SiF₂ leaving (*Si)SiF₃, on Si(111), with one H on each top Si atom (after 2 HF)", "sort": "elimination of a divalent product", "process": "chemical etching, by neutral molecules or atoms in a vacuum, with no ions, light or solvent", "equation": "(*Si)SiF₃ → *SiF + SiF₂(g)", "notation": "A star marks an atom that is bound to the rest of the solid, a dot a dangling bond, and (g) one molecule or atom in the gas.", "surface": "Si(111), with one H on each top Si atom. On the reacting Si atom, F took the place of H. The surface had already been through (*Si)₃SiF + HF(g) → (*Si)₂SiF₂ + *SiH. Then came (*Si)₂SiF₂ + HF(g) → (*Si)SiF₃ + *SiH. Each earlier step gave the lowest such product that a search found, whatever its barrier.", "series": [{"series": "A surface atom hands back one end group and leaves with two (the atom's end groups: F₃; the atom's bonds to the solid: 1; the earlier steps: 2 × HF; the group that moves: F)", "what_changes": "the surface and its site", "here": "Si(111), with one H on each top Si atom; site 1; (*Si)SiF₃"}, {"series": "A surface atom hands back one end group and leaves with two (the surface: Si(111), with one H on each top Si atom; the site: 1; the atom's end groups: X₃; the atom's bonds to the solid: 1; the earlier steps: 2 × HX; the group that moves: X)", "what_changes": "the halogen X", "here": "F"}], "method": {"slab": "The slab was cut from the bulk crystal, with 3 bilayers and an H-capped back. The lowest bilayer and its H are held. For this record DFT relaxed all but the 27 held atoms of the slab's 76 (Si₅₄H₁₉F₃), in a periodic cell of 11.53 by 11.53 Å at 120° (1.15 nm²) that is 25 Å high.", "dft": "Plane-wave PAW DFT, with a cutoff of 570 eV (around which the plane waves fade out), a 2×2 mesh of k-points shifted from Γ by 0.5 and 0.5 of a step, Gaussian smearing of 0.01 eV and a dipole correction. Each gas is one molecule in a box, at the same cutoff. Structures were converged on r²SCAN+rVV10's own forces, to 0.03 eV/Å unless a doubt says otherwise, by our optimiser, in which a learned potential only chooses the next point. Each energy is then a single point with a search for lower electronic states, magnetic ones included. The values in HSE06-D3(BJ), rev-vdW-DF2 and RPBE are such single points on r²SCAN+rVV10's structures, and not those methods' own minima or saddles. RPBE has no dispersion term, so can put a state that dispersion binds, as it does a large adsorbed molecule, far too high.", "search": "Paths were searched with the potential PET-MAD (PET-MAD-S 1.6, learned from r²SCAN without spin), with D3(BJ) added. From 3 choices of reacting atoms it relaxed 80 poses with the bonds half made, tried to climb from 5 of them to saddles, and drove the bonds from 26 other starts, and found 0 paths. 2 of the lowest paths were then tried in DFT. The record gives the lowest, preferring those without side reactions. Each saddle has a negative curvature in DFT, and was followed down on both sides. A lower path, or another reaction altogether, may exist. Beside those counts, a second search from 26 new starts, with another learned potential, offered DFT two further paths. The path that is given came from it. The lowest product was also sought by a second search, from new starts.", "clusters": "A value “on a cluster” is the slab's in HSE06-D3(BJ), plus the named method's less HSE06-D3(BJ)'s on H9F3Si5, which is cut from each structure around the reacting atoms, with H on its 7 cut bonds. A gas is its own cluster. Those runs are the DFT code's, all-electron and scalar-relativistic, with the functionals in x2c-TZVPPall with added diffuse functions, and with no counterpoise correction. CCSD(T) is on restricted Hartree–Fock orbitals, with a frozen core and frozen natural orbitals, in x2c-TZVPPall, and MP2 adds the step to x2c-QZVPPall with diffuse functions, without extrapolating. Whatever the cluster leaves out, such as most of a molecule's binding by dispersion, stays the hybrid's. As a test of the cut, the change from r²SCAN+rVV10 to HSE06-D3(BJ) in the barrier differs by 0.03 eV between cluster and slab, or 1% of that value.", "zero_point_terms": "They are harmonic, from the vibrations of 10 atoms at and around the reacting bonds, with all the others held.", "warnings": "The optimiser's points go through the program's interface for dynamics, which can warn of a trajectory's energy whenever the search jumps to an unrelated structure. A real change of electronic state at a given structure shows against its single point, and is then listed as a doubt."}, "known_errors": ["Against seven measured activation energies of eliminations from silanes, halodisilanes and germanes in the gas, r²SCAN+rVV10 with zero-point terms was off by 0.18 eV on average (8%), and missed our mark on the changes between like reactions (0.28 eV off, or about 100% of their mean size). On those molecules ωB97M-V (7%) and CCSD(T) (5%) met our marks. Taking SiF₂, SiCl₂, GeCl₂ or GeBr₂ out of a whole dimer on a perfect (100) terrace needed about twice the energy that their measured desorption temperatures imply (2.1 eV or 93% more, for an assumed prefactor of 10¹⁴ per second), which missed our mark, so a real face probably loses them by another route.", "In a random 44 steps with a whole barrier, a harder search from another seed moved that by a mean 0.04 eV (3%), and lowered no highest saddle by over 0.05 eV, but in two it found only a barrier 0.3 or 0.5 eV (5 or 48%) higher. Of eight with a partial or stray path, it lowered one by 1.05 eV (75% of those barriers' mean). Of 11 with no barrier, it gave a saddle in one. ", "Energies are electronic ones, extrapolated to no smearing, with no zero-point, thermal or entropy terms and no spin–orbit coupling. They hold for this slab and coverage, and the slab's size wasn't varied for this case.", "A surface that earlier steps prepared may not be in its lowest form. ", "The earlier steps leave the group in a pit, where its neighbours' new atoms can press on it, and its leaving relieves that strain. "], "reacting_bonds": {"mechanism_searched": "The reacting Si atom hands F to the Si atom below it, and leaves.", "site_and_mechanism": "directly", "bonds_to_form": ["Si45–F73"], "bonds_to_break": ["Si46–F73", "Si46–Si45"]}, "outcome": "One saddle was found on the path.", "values": [{"quantity": "barrier", "definition": "The energy of the saddle less that of the surface before the step.", "eV": {"r²SCAN+rVV10": 2.44, "CCSD(T) on a cluster": 2.57, "HSE06-D3(BJ)": 2.47, "rev-vdW-DF2": 2.1, "RPBE": 2.12, "ωB97M-V on a cluster": 2.35}, "agreement": "The slab's 3 methods with dispersion span 0.37 eV, or 15% of r²SCAN+rVV10's value.", "zero_point_term_to_add_eV": {"r²SCAN+rVV10": -0.06}}, {"quantity": "reverse barrier", "definition": "The energy of the saddle less that of the path's end.", "eV": {"r²SCAN+rVV10": 0.66, "CCSD(T) on a cluster": 0.95, "HSE06-D3(BJ)": 0.75, "rev-vdW-DF2": 0.7, "RPBE": 0.73, "ωB97M-V on a cluster": 0.95}, "agreement": "The slab's 3 methods with dispersion span 0.09 eV, or 14% of r²SCAN+rVV10's value.", "zero_point_term_to_add_eV": {"r²SCAN+rVV10": 0.01}}, {"quantity": "reaction energy", "definition": "The energy of the products apart less that of the surface before the step. It's negative where the step releases energy. The surface after is the lowest of 2 relaxed forms.", "eV": {"r²SCAN+rVV10": 2.18, "CCSD(T) on a cluster": 2.03, "HSE06-D3(BJ)": 2.18, "rev-vdW-DF2": 1.75, "RPBE": 1.24, "ωB97M-V on a cluster": 1.85}, "agreement": "The slab's 3 methods with dispersion agree on the sign, and span 0.43 eV, or 20% of r²SCAN+rVV10's value. RPBE, without dispersion, has the same sign as r²SCAN+rVV10.", "zero_point_term_to_add_eV": {"r²SCAN+rVV10": -0.09}}, {"quantity": "reaction energy before anything leaves", "definition": "The energy of the path's end less that of the surface before the step.", "eV": {"r²SCAN+rVV10": 1.78, "CCSD(T) on a cluster": 1.62, "HSE06-D3(BJ)": 1.71, "rev-vdW-DF2": 1.4, "RPBE": 1.39, "ωB97M-V on a cluster": 1.41}, "agreement": "The slab's 3 methods with dispersion agree on the sign, and span 0.38 eV, or 21% of r²SCAN+rVV10's value. RPBE, without dispersion, has the same sign as r²SCAN+rVV10.", "zero_point_term_to_add_eV": {"r²SCAN+rVV10": -0.07}}, {"quantity": "desorption energy of what leaves", "definition": "The energy of the products apart less that of the path's end. It includes the surface's relaxation afterwards, and no barrier to it was searched for.", "eV": {"r²SCAN+rVV10": 0.4, "CCSD(T) on a cluster": 0.4, "HSE06-D3(BJ)": 0.46, "rev-vdW-DF2": 0.35, "RPBE": -0.15, "ωB97M-V on a cluster": 0.44}, "agreement": "The slab's 3 methods with dispersion agree on the sign, and span 0.11 eV, or 28% of r²SCAN+rVV10's value. RPBE, without dispersion, has the opposite sign to r²SCAN+rVV10.", "zero_point_term_to_add_eV": {"r²SCAN+rVV10": -0.02}}], "rate_constants": {"about": "log₁₀ of rates in s⁻¹ over one saddle at one site, by harmonic transition-state theory. Each takes its method's energies, and r²SCAN+rVV10's quantum vibrations of the atoms that the zero-point terms cover, with those under 50 cm⁻¹ raised to that. The spread is that of the methods with dispersion. It isn't the whole error, since tunnelling, other paths, anharmonic motion and the other atoms' entropy are left out. None is given where a barrier is too low for the theory, or from a molecule that the method binds by under 3kT. They haven't been checked against measurements, and aren't rates of growth or etching.", "tables": [{"of": "From the surface before the step over the saddle.", "rates": [{"celsius": 25, "log10_per_second": {"r²SCAN+rVV10": -27.2, "CCSD(T) on a cluster": -29.5, "HSE06-D3(BJ)": -27.6, "rev-vdW-DF2": -21.5, "RPBE": -21.8, "ωB97M-V on a cluster": -25.8}, "spread_in_decades": 8.0}, {"celsius": 250, "log10_per_second": {"r²SCAN+rVV10": -9.7, "CCSD(T) on a cluster": -11.0, "HSE06-D3(BJ)": -9.9, "rev-vdW-DF2": -6.4, "RPBE": -6.6, "ωB97M-V on a cluster": -8.9}, "spread_in_decades": 4.6}, {"celsius": 600, "log10_per_second": {"r²SCAN+rVV10": -0.3, "CCSD(T) on a cluster": -1.1, "HSE06-D3(BJ)": -0.5, "rev-vdW-DF2": 1.6, "RPBE": 1.5, "ωB97M-V on a cluster": 0.2}, "spread_in_decades": 2.7}]}, {"of": "Backwards from the path's end over the saddle.", "rates": [{"celsius": 25, "log10_per_second": {"r²SCAN+rVV10": 0.6, "CCSD(T) on a cluster": -4.4, "HSE06-D3(BJ)": -0.9, "rev-vdW-DF2": -0.1, "RPBE": null, "ωB97M-V on a cluster": -4.2}, "spread_in_decades": 5.0}, {"celsius": 250, "log10_per_second": {"r²SCAN+rVV10": 5.4, "CCSD(T) on a cluster": 2.6, "HSE06-D3(BJ)": 4.5, "rev-vdW-DF2": 5.0, "RPBE": null, "ωB97M-V on a cluster": 2.7}, "spread_in_decades": 2.8}, {"celsius": 600, "log10_per_second": {"r²SCAN+rVV10": 8.0, "CCSD(T) on a cluster": 6.3, "HSE06-D3(BJ)": 7.4, "rev-vdW-DF2": 7.7, "RPBE": null, "ωB97M-V on a cluster": 6.3}, "spread_in_decades": 1.7}]}]}, "notes": ["A separate search over sites and conformers found no product of this equation alone that lies more than 0.05 eV below this path's."], "states": {"about": "All of these are r²SCAN+rVV10's, unless a key names another method. An atom's number is its place in the cell, and a bonded neighbour is any atom within about 1.3 times the sum of the covalent radii, which at a saddle can be a mere contact. Energies count from the surface before the step, with any arriving gas far away. An imaginary wavenumber is from DFT's curvature along a direction that the optimiser's model gave, so its size is a lower limit. Stiff vibrations are the harmonic ones above 1300 cm⁻¹, of the atoms around the reacting bonds alone. Bader's charges are left out where their basins were doubtful, and on a slab with covalent bonds between like atoms, where their signs can mislead. Löwdin's are on another scale, and are too positive by the electrons that their orbitals miss, as their mean shows. A slab's gap and edges are those of the whole thin slab at its k-points, surface states and underside included, so they aren't the material's own. Those points omit Γ, so they can overstate even the slab's gap, and serve only to compare states. Where a molecule has no bound empty level, its LUMO is a state of its box. The dipole is the whole cell's, and is positive where its positive end is on top.", "in_order": [{"state": "the surface before the step", "is": "a minimum", "energy_eV": 0.0, "lengths_Å": {"Si45–F73": 3.38, "Si46–F73": 1.59, "Si46–Si45": 2.35}, "stiff_vibrations_per_cm": [2158, 2176], "bonded_neighbours_Å": {"Si45": "Si54 2.34, Si48 2.35, Si46 2.35, Si30 2.44", "Si46": "F75 1.59, F72 1.59, F73 1.59, Si45 2.35", "F73": "Si46 1.59"}, "loewdin_charges_e": {"Si45": -0.07, "Si46": 1.66, "F73": -0.47, "mean of all atoms": 0.04}, "gap_eV": {"r²SCAN+rVV10": 1.47, "HSE06-D3(BJ)": 1.9}, "band_edges_from_the_vacuum_eV": {"r²SCAN+rVV10": {"highest_filled": -5.45, "lowest_empty": -3.98}, "HSE06-D3(BJ)": {"highest_filled": -5.71, "lowest_empty": -3.81}}, "dipole_e_Å": -0.25}, {"state": "the path's start", "is": "a minimum", "energy_eV": 0.0, "lengths_Å": {"Si45–F73": 3.38, "Si46–F73": 1.59, "Si46–Si45": 2.35}}, {"state": "the saddle", "is": "a saddle", "energy_eV": 2.44, "lengths_Å": {"Si45–F73": 2.18, "Si46–F73": 1.72, "Si46–Si45": 3.02}, "angles_deg": {"Si46–F73–Si45": 101, "Si46–Si45–F73": 34}, "imaginary_wavenumber_per_cm": 215, "stiff_vibrations_per_cm": [2174, 2175], "bonded_neighbours_Å": {"Si45": "F73 2.18, Si54 2.32, Si48 2.32, Si30 2.41", "Si46": "F72 1.60, F75 1.61, F73 1.72", "F73": "Si46 1.72, Si45 2.18"}, "loewdin_charges_e": {"Si45": 0.33, "Si46": 1.28, "F73": -0.45, "mean of all atoms": 0.04}, "gap_eV": {"r²SCAN+rVV10": 0.93, "HSE06-D3(BJ)": 1.35}, "dipole_e_Å": -0.4}, {"state": "the path's end", "is": "a minimum", "energy_eV": 1.78, "lengths_Å": {"Si45–F73": 1.66, "Si46–F73": 2.45, "Si46–Si45": 3.89}, "stiff_vibrations_per_cm": [2150, 2158], "bonded_neighbours_Å": {"Si45": "F73 1.66, Si48 2.32, Si54 2.32, Si30 2.41", "Si46": "F72 1.60, F75 1.61", "F73": "Si45 1.66"}, "loewdin_charges_e": {"Si45": 0.6, "Si46": 1.06, "F73": -0.46, "mean of all atoms": 0.04}, "gap_eV": {"r²SCAN+rVV10": 1.54, "HSE06-D3(BJ)": 1.96}, "dipole_e_Å": -0.18}, {"state": "the surface after the step", "is": "a minimum", "lengths_Å": {"Si45–F73": 1.63}, "stiff_vibrations_per_cm": [2149, 2151], "bonded_neighbours_Å": {"Si45": "F73 1.63, Si48 2.32, Si54 2.32, Si30 2.41", "F73": "Si45 1.63"}, "loewdin_charges_e": {"Si45": 0.65, "F73": -0.47, "mean of all atoms": 0.04}, "gap_eV": {"r²SCAN+rVV10": 1.53, "HSE06-D3(BJ)": 1.96}, "band_edges_from_the_vacuum_eV": {"r²SCAN+rVV10": {"highest_filled": -5.17, "lowest_empty": -3.64}, "HSE06-D3(BJ)": {"highest_filled": -5.42, "lowest_empty": -3.46}}, "dipole_e_Å": -0.05}, {"state": "the leaving gas", "is": "a molecule of SiF₂", "bonded_neighbours_Å": {"Si46": "F72 1.60, F75 1.60"}, "loewdin_charges_e": {"Si46": 1.11, "mean of all atoms": 0.06}, "homo_lumo_gap_eV": {"r²SCAN+rVV10": 4.47, "HSE06-D3(BJ)": 5.39}}]}, "structures": {"about": "Positions in Å of the reacting groups and the atoms that hold them, with the vacuum along +z. The minima and saddles are r²SCAN+rVV10's. The slab is periodic in its plane, so two bonded atoms may be printed a cell apart.", "the path's start": "Si30 3.84 2.30 11.56; Si45 3.84 2.08 13.99; Si46 3.94 3.28 16.01; Si48 5.83 0.96 14.56; Si54 1.86 0.96 14.55; F72 3.66 2.17 17.11; F73 5.36 3.86 16.43; F75 2.91 4.44 16.35", "the saddle": "Si30 3.83 2.29 11.52; Si45 3.85 1.94 13.91; Si46 2.62 3.57 16.13; Si48 5.87 1.00 14.57; Si54 1.86 0.97 14.59; F72 2.52 2.83 17.55; F73 4.22 3.15 15.69; F75 2.92 5.09 16.59", "the path's end": "Si30 3.86 2.28 11.52; Si45 3.91 1.98 13.90; Si46 3.31 4.16 17.07; Si48 5.85 0.88 14.54; Si54 1.88 1.07 14.57; F72 4.38 3.16 17.73; F73 4.16 3.22 14.97; F75 4.27 5.40 16.72"}, "run_times": ["r²SCAN+rVV10 relaxation, with the learned potential PET-MAD choosing the steps, 10 runs (72 to 76 atoms): 26 to 89 s each on 16 vCPUs (AMD EPYC).", "r²SCAN+rVV10 single point, with a search for lower electronic states, 13 runs (72 to 76 atoms): 39 to 117 s each on 16 vCPUs (AMD EPYC, Intel Xeon).", "search for the lowest product with the learned potential PET-MAD and D3(BJ), 3 runs (74 to 76 atoms): 104 to 211 s each on 16 vCPUs (AMD EPYC, Intel Xeon).", "r²SCAN+rVV10 relaxation of a molecule in the DFT code, with the learned potential PET-MAD choosing the steps, 2 runs (2 to 3 atoms): 11 to 29 s each on 8 vCPUs (AMD EPYC, Intel Xeon).", "r²SCAN+rVV10 single point of a molecule in the DFT code, with a search for lower electronic states, 2 runs (2 to 3 atoms): 17 to 23 s each on 8 vCPUs (AMD EPYC).", "relaxations with the learned potential PET-MAD and D3(BJ) (76 atoms): 205 s on 8 vCPUs (AMD EPYC).", "search for the step's paths with the learned potential PET-MAD and D3(BJ) (76 atoms): 3,550 s on 16 vCPUs (AMD EPYC).", "starts for a second search with the learned potential PET-MAD and D3(BJ) (76 atoms): 258 s on 8 vCPUs (AMD EPYC).", "searches for saddles and their ends with a learned potential, and not DFT (76 atoms): 22 s on one shared H100.", "single points on a second search's paths with the learned potential PET-MAD and D3(BJ) (76 atoms): 51 s on 4 vCPUs (AMD EPYC).", "r²SCAN+rVV10 search for saddles and their ends in the DFT code, with the learned potential PET-MAD choosing the steps (76 atoms): 631 s on 16 vCPUs (Intel Xeon).", "first guesses at the step's saddles with the learned potential PET-MAD and D3(BJ) (76 atoms): 178 s on 16 vCPUs (Intel Xeon).", "relaxations with a learned potential, and not DFT (73 atoms): 12 s on one shared H100.", "checks of the proposed structures with the learned potential PET-MAD and D3(BJ) (76 atoms): 28 s on 8 vCPUs (AMD EPYC).", "rev-vdW-DF2 single point of a molecule in the DFT code, with a search for lower electronic states (3 atoms): 12 s on 8 vCPUs (AMD EPYC).", "RPBE single point of a molecule in the DFT code, with a search for lower electronic states (3 atoms): 7 s on 8 vCPUs (AMD EPYC).", "HSE06-D3(BJ) single point of a molecule in the DFT code, with a search for lower electronic states (3 atoms): 13 s on 8 vCPUs (AMD EPYC).", "rev-vdW-DF2 single point, with a search for lower electronic states (76 atoms): 43 s on 16 vCPUs (AMD EPYC).", "RPBE single point, with a search for lower electronic states (76 atoms): 30 s on 16 vCPUs (AMD EPYC).", "HSE06-D3(BJ) single point, with a search for lower electronic states (76 atoms): 18 s on one H200.", "rev-vdW-DF2 single points on 3 structures in the DFT code, with a search for lower electronic states (76 atoms): 123 s on 16 vCPUs (AMD EPYC).", "RPBE single points on 3 structures in the DFT code, with a search for lower electronic states (76 atoms): 207 s on 16 vCPUs (Intel Xeon).", "HSE06-D3(BJ) single points on 3 structures in the DFT code, with a search for lower electronic states (76 atoms): 37 s on one H200.", "r²SCAN+rVV10 force constants by finite differences in the DFT code, 4 runs (73 to 76 atoms): 382 to 1,345 s each on 16 vCPUs (AMD EPYC, Intel Xeon).", "r²SCAN+rVV10 force constants by finite differences in the DFT code (3 atoms): 43 s on 8 vCPUs (AMD EPYC).", "single points of a molecule or a capped cluster in HSE06-D3(BJ), ωB97M-V, r²SCAN+rVV10, in a triple-zeta basis, in the DFT code, 5 runs (3 to 17 atoms): 6 to 20 s each on 8 vCPUs (Intel Xeon).", "CCSD(T) of a molecule or a capped cluster in a triple-zeta basis, with MP2 in a quadruple-zeta one, in the DFT code, 3 runs (17 atoms): 46 to 100 s each on 16 vCPUs (AMD EPYC, Intel Xeon).", "CCSD(T) of a molecule or a capped cluster in a triple-zeta basis, with MP2 in a quadruple-zeta one, in the DFT code, 2 runs (3 to 14 atoms): 8 to 58 s each on 8 vCPUs (Intel Xeon)."]}